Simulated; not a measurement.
{"formula": "SrCuPS4", "space_group": "I-4", "property": "orbital make-up of the electronic states", "method": {"name": "r²SCAN+rVV10, with Löwdin's projections of the states", "program": "our DFT code", "known_error": "In our tests on 61 crystals, our DFT code and VASP agreed within 0.05 eV on a centre and 1 point on a share nine times in ten, but another choice of orbitals often changes a share by 10 to 60% of itself, and typically moves a centre by 0.1 eV, or by 0.3 for an early metal's d and 0.7 for a metal's p."}, "notes": ["Our DFT code projects the states on free atoms' orbitals, made orthogonal by Löwdin's method, and our own script averages over energy, so counts and shares are approximate.", "A shell's centre is the mean energy of the middle 80% of its filled states, over all its element's atoms, and its marks are the means around their 10% and 90% points. Its count includes its share of the bonds, so a formally empty shell has one too.", "Energies are from the valence-band top, and states are counted down to −12 eV, or −17 for P 3p and S 3p. A shell may have gaps between its marks, so its centre is a mean and needn't be a level. Weight in a distant band can pull a mark far out, and the centre too.", "The shares of the highest filled and the lowest empty state are means over any states that are degenerate with them. Those within 0.3 eV can differ, since a flatter band nearby can outweigh that state.", "The rest of the states lies in shells that aren't named, such as most elements' outer s, or in no orbital, as between the atoms. Most metals' empty p shells aren't projected on, so their neighbours' counts and shares take in part of that weight.", "The empty d shell of Sr is projected on for the shares, and not for the counts.", "The d shell of Sr is wide enough to take in part of the neighbours' states, so its weight in the filled states can be too high.", "The remaining notes are on the crystal's structure and ground state.", "r²SCAN+rVV10 puts Cu's and Ag's filled d levels too high, so such a compound's gap is typically 0.6 to 1.1 eV too narrow, and can close."], "values": {"filled_shells": {"Cu 3d": {"electrons_per_atom": 9.7, "centre_eV": -1.73, "lower_mark_eV": -3.4, "upper_mark_eV": -0.4}, "P 3p": {"electrons_per_atom": 2.9, "centre_eV": null, "lower_mark_eV": null, "upper_mark_eV": -3.9}, "S 3p": {"electrons_per_atom": 4.8, "centre_eV": -3.23, "lower_mark_eV": -6.5, "upper_mark_eV": -0.8}}, "shares_within_0.3_eV_of_the_valence_band_top_percent": {"S 3p": 47, "Cu 3d": 43, "Sr 4d": 3, "P 3p": 1, "the rest": 6}, "shares_within_0.3_eV_of_the_conduction_band_bottom_percent": {"S 3p": 38, "Sr 4d": 20, "Cu 3d": 4, "P 3p": 2, "the rest": 36}, "shares_of_the_highest_filled_state_percent": {"S 3p": 53, "Cu 3d": 40, "P 3p": 2, "the rest": 5}, "shares_of_the_lowest_empty_state_percent": {"S 3p": 35, "Sr 4d": 25, "Cu 3d": 5, "P 3p": 1, "the rest": 34}}, "structure": {"cell": {"a": 6.572, "c": 7.772}, "sites": [["Sr", "2a", 0, 0, 0], ["Cu", "2b", 0, 0, 0.5], ["P", "2c", 0, 0.5, 0.25], ["S", "8g", 0.1543, 0.2632, 0.3672]], "relaxed_in": "r²SCAN+rVV10", "starting_structure": "a calculated one from the Alexandria database"}, "ground_state": {"method": "r²SCAN+rVV10", "program": "our DFT code", "energy_above_hull_meV_per_atom": 114, "magnetic_order": "none"}, "notes_on_the_results": {"notes": ["Part of P 3p lies far down, among the s bands, which pull its lower mark down to −13.7 eV, and can pull its centre too, which comes out at −8.08 eV, so neither is given as a value."]}, "run_times": {"this_property": ["Our DFT code, r²SCAN+rVV10 single point with density of states, 2 runs (7 atoms, 6×6×6 k-mesh, 12×12×12 k-mesh for the density of states): 24 s each on 16 vCPUs (AMD EPYC).", "Of these, the runs added for the analysis of the shells (methods run: r²SCAN+rVV10) used 6.4 vCPU-minutes.", "Of these, the runs added for the analysis of the band edges (methods run: r²SCAN+rVV10) used 6.4 vCPU-minutes.", "A calculation may also rest on runs that weren't added for it."]}}